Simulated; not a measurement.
{"formula": "Ba2CaBi2CuF14", "space_group": "C2/c", "property": "refractive index and optical absorption", "method": {"name": "r²SCAN by independent particles, moved to HSE06's gap, without excitons, local fields, phonons or spin–orbit coupling", "program": "dft", "known_error": "We have no test on magnets, and in our tests on 54 other crystals with direct gaps over 1.2 eV, it missed the refractive index measured below the gap by 3% on average."}, "notes": ["The onsets share the error of HSE06's gap. In our tests on 44 magnetic insulators of 3d metals, HSE06 missed the measured gap, mostly an edge of absorption, by 0.7 eV on average, and was usually too wide.", "Coordinates of k are in the reciprocal axes of the conventional cell.", "The remaining notes are on the crystal's structure and ground state.", "r²SCAN can choose the wrong magnetic order, or give one to a crystal that really has none."], "caution": "Some of these results are doubtful; see the notes after them.", "structure": {"cell": {"a": 14.01, "b": 5.422, "c": 16.521, "beta": 91.35}, "sites": [["Ba", "8f", 0.1876, 0.4164, 0.3824], ["Ca", "4e", 0, 0.9628, 0.25], ["Bi", "8f", 0.1, 0.4748, 0.1209], ["Cu", "4a", 0, 0, 0], ["F", "8f", 0.0204, 0.1176, 0.3888], ["F", "8f", 0.0349, 0.3628, 0.8281], ["F", "8f", 0.0713, 0.2912, 0.9847], ["F", "8f", 0.1164, 0.2594, 0.2382], ["F", "8f", 0.1452, 0.2217, 0.5308], ["F", "8f", 0.1508, 0.2211, 0.6969], ["F", "8f", 0.245, 0.1056, 0.8867]], "relaxed_in": "r²SCAN", "starting_structure": "a calculated one from the Alexandria database"}, "values": {"refractive_index_at_long_wavelengths": 1.56, "electronic_permittivity": 2.43, "refractive_index_at_589_nm": 1.57, "refractive_index_at_589_nm_by_polarisation": {"at 38° from c": 1.57, "along b": 1.57, "at 37° from a": 1.58}, "birefringence_at_long_wavelengths": 0.01, "birefringence_at_589_nm": 0.011, "abbe_number": 75, "onset_of_direct_absorption_at_1_per_μm_eV": 6.99, "onset_above_band_gap_eV": 2.38, "onset_of_direct_absorption_at_10_per_μm_eV": 8.47, "direct_absorption_at_589_nm_per_μm": 0, "efficiency_of_an_ideal_solar_cell_0.5_μm_thick_by_direct_absorption_percent": 0.0}, "ground_state": {"method": "r²SCAN", "program": "dft", "energy_above_hull_meV_per_atom": 56, "magnetic_order": "ferromagnetic", "kind_of_order_is_decided_in_this_method": false}, "notes_on_the_results": {"notes": ["Every transition is moved up by 2.79 eV, which makes the least direct gap 4.61 eV, as in HSE06. That is also its band gap.", "The transition across r²SCAN's least direct gap, at the zone-boundary point k = (0.5, 0.5, 0), is forbidden or nearly so: its Kane energy 2|p|²/m is under 0.01 eV. No transition at that point up to 3.0 eV higher has a mean Kane energy of 1 eV.", "Direct absorption that is under 1 per μm, but can still matter in a thick piece, begins at the least direct gap of 4.61 eV.", "Some polarisation reaches 1 per μm at 5.40 eV, but from 5.43 to 6.97 eV none does, and only at 7.01 eV do they all. The first polarisation lies at 5° from c and the last along b, 90° apart. In between, the strongest absorption falls back to 0.00 per μm, at 5.80 eV.", "Up to 12 eV, the mean ε₂, smoothed by 0.1 eV, has peaks of 1.8 at 8.7 eV and 3.0 at 9.9 eV.", "The shift exceeds the gap that it corrects, so the strength of the absorption near the edge is uncertain. Where that absorption is strong, the index is uncertain too, even at long wavelengths. In a magnet one shift for all transitions is crude, and those within an ion's own shell, which colour many such crystals, are missing. If p, d or f levels of Bi form a band edge, spin–orbit coupling mixes them, which can brighten a weak or forbidden transition, though not one that parity forbids, and can shrink the spread between polarisations.", "A weaker band lies below the main absorption, and the onset at 1 per μm may be either's.", "The remaining notes are on the crystal's structure and ground state.", "The magnetic order is undecided, since the lowest states are too close to rank with confidence.", "Without a U, the gap in r²SCAN of a compound with moments on an open d shell can be several times too narrow."]}, "run_times": {"this_property": ["HSE06 single point with band energies (40 atoms, 12 k-points, bands at 3 k-points, spin-polarised): 51 s on 32 vCPUs (AMD EPYC).", "r²SCAN single point with independent-particle optics (40 atoms, 80 k-points, 40-point k-mesh for the optics, 337 bands, k·p interpolation between the k-points, spin-polarised): 3.0 min on 16 vCPUs (AMD EPYC).", "r²SCAN single point with independent-particle optics (40 atoms, 80 k-points, 1 k-point for the optics, 89 empty bands, spin-polarised): 2.8 min on 16 vCPUs (AMD EPYC).", "Together these used 2.0 vCPU-hours."]}}